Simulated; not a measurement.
{"formula": "CsCu5S3", "space_group": "Pmma", "property": "band gap under pressure", "method": {"name": "r²SCAN, from cells of slightly less and more volume with the shape and atoms relaxed, at 0 K", "program": "dft", "known_error": "In our tests of r²SCAN on nine mostly stiff crystals without moments, the gap's dE/d ln V was on average 1.0 eV from the measured one and its dE/dP 7 meV per GPa, though a soft crystal's error per GPa can be many times that."}, "notes": ["The remaining notes are on the crystal's structure and ground state.", "r²SCAN puts Cu's and Ag's filled d levels too high, so such a compound's gap is typically 0.6 to 1.1 eV too narrow, and can close."], "caution": "Some of these results are doubtful; see the notes after them.", "values": {"gap_slope_with_pressure_meV_per_GPa": null, "gap_slope_with_log_volume_eV": null, "least_direct_gap_slope_with_log_volume_eV": 0.05, "hydrostatic_bulk_modulus_GPa": 39.0}, "structure": {"cell": {"a": 9.584, "b": 3.884, "c": 9.055}, "sites": [["Cs", "2e", 0.25, 0, 0.0566], ["Cu", "2f", 0.25, 0.5, 0.7124], ["Cu", "4i", 0.0807, 0, 0.6344], ["Cu", "4j", 0.1126, 0.5, 0.4241], ["S", "2e", 0.25, 0, 0.4535], ["S", "4j", 0.0294, 0.5, 0.7752]], "relaxed_in": "r²SCAN", "starting_structure": "a measured one from the Crystallography Open Database"}, "ground_state": {"method": "r²SCAN", "program": "dft", "energy_above_hull_meV_per_atom": 11, "band_gap_eV": 0.57, "magnetic_order": "none"}, "notes_on_the_results": {"notes": ["With 2% less and more volume (steps of 0.02 in ln V), and the shape and atoms relaxed, the pressure changes by +0.83 and −0.73 GPa, which is a bulk modulus of 39.0 GPa. Each 1% of volume changes a by 0.20%, b by 0.17% and c by 0.62%.", "The r²SCAN gap changes by −18 meV when squeezed and by +3 meV when stretched. Those make no single slope, as the bottom of the conduction bands moves to another k-point when squeezed. The squeezed side alone gives a dE/d ln V of 0.89 eV and the stretched side 0.17, and neither counts as a result.", "The least direct gap changes by −2 meV when squeezed and by 0 meV when stretched, so its dE/d ln V is 0.05 eV and its dE/dP is −1.2 meV per GPa. The two sides differ, so that slope is rough.", "A slope of under 1 eV in the volume is within the method's error, so even its sign is unsure.", "The remaining notes are on the crystal's structure and ground state.", "An estimate puts this formula's other structure higher. It rests on a stored DFT result in the DFT code's r²SCAN+rVV10, shifted by a fit to the scale of the DFT code's r²SCAN. Only the shift depends on a structure that a learned potential relaxed."]}, "run_times": {"this_property": ["r²SCAN relaxation in a fixed cell, 6 runs (18 atoms, 126 k-points): from 11 s (2 steps) to 29 s (4 steps) on 16 vCPUs (AMD EPYC), summing to 2.0 min.", "r²SCAN single point with band energies, 3 runs (18 atoms, 72 k-points, bands at 57 k-points): 16 to 19 s each on 16 vCPUs (AMD EPYC), summing to 51 s.", "Together these used 46 vCPU-minutes."]}}